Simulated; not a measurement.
{"formula": "K3Pu2TiS6", "space_group": "C2/m", "property": "band gap", "method": {"name": "HSE06, without phonons or spin–orbit coupling", "program": "dft", "known_error": "We have no test on such magnets, and in our tests on four magnetic dioxides of actinides HSE06 missed the measured gap by 0.3 eV on average."}, "notes": ["The least direct gap is taken within one spin.", "HSE06 can hold up moments and open a false gap in a compound that is really a metal, as many with one d electron or a mixed valence are.", "HSE06 with spin–orbit coupling isn't set up here for magnets.", "Spin–orbit coupling, which is left out, splits a partly filled f shell, and may change this gap markedly.", "Coordinates of k are in the reciprocal axes of the conventional cell.", "The remaining notes are on the crystal's structure and ground state.", "A partly filled 5f shell has several states in r²SCAN, and a calculation can end in one that is up to 0.1 eV per atom above the lowest, with another gap and another ranking of the magnetic orders.", "r²SCAN puts the filled 5f levels of plutonium too high and the empty ones too low, so the real gap may be much wider than r²SCAN's.", "The ground state's two gaps alone don't show whether spin–orbit coupling has inverted the bands.", "r²SCAN can choose the wrong magnetic order, or give one to a crystal that really has none."], "caution": "The crystal's structure or ground state is in some doubt; see the notes after the results.", "structure": {"cell": {"a": 6.924, "b": 12.059, "c": 7.65, "beta": 107.89}, "sites": [["K", "2a", 0, 0, 0], ["K", "4g", 0, 0.3308, 0], ["Pu", "4h", 0, 0.1654, 0.5], ["Ti", "2d", 0, 0.5, 0.5], ["S", "4i", 0.2547, 0, 0.7], ["S", "8j", 0.2196, 0.3458, 0.6972]], "relaxed_in": "r²SCAN", "starting_structure": "a calculated one from the Alexandria database"}, "values": {"band_gap_eV": 1.67, "gap_type": "indirect", "valence_top_at": "Γ", "conduction_bottom_at": "zone-boundary point k = (0, 1, 0)", "least_direct_gap_eV": 1.95, "least_direct_gap_at": "zone-boundary point k = (0.5, 0.5, −0.5)", "band_gap_with_spin_orbit_eV": null}, "ground_state": {"method": "r²SCAN", "program": "dft", "energy_above_hull_meV_per_atom": 39, "band_gap_eV": 0.36, "band_gap_with_spin_orbit_eV": 0.2, "magnetic_order": "ferromagnetic", "kind_of_order_is_decided_in_this_method": false}, "notes_on_the_results": {"notes": ["Both edges belong to the majority spin.", "The remaining notes are on the crystal's structure and ground state.", "The ground state's moments on plutonium are the spins alone, without the orbital moments that spin–orbit coupling brings. The real moments on plutonium, and their order, may be quite different, or they may vanish.", "The magnetic order is undecided, since an order that lay near or below parallel spins in rougher runs has no final run on this structure.", "A distortion to a lower symmetry strains the crystal by up to 0.6% and shifts atoms by up to 0.05 Å, which is averaged out in the structure that is given."]}, "run_times": {"this_property": ["HSE06 single point with band energies, 2 runs (12 atoms, 3×3×3 k-mesh, bands at 7 k-points, spin-polarised): 7.1 to 16 min each on 16 vCPUs (Intel Xeon).", "PBEsol+U single point, 2 runs (12 atoms, 12 k-points, spin-polarised): 26 s to 4.3 min each on 4 vCPUs (Intel Xeon).", "PBEsol+U search for the lowest filling of the orbitals (12 atoms, 12 k-points, spin-polarised, light settings): 3.6 min on 4 vCPUs (Intel Xeon).", "Together these used 6.8 vCPU-hours."]}}